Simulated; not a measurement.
{"formula": "Sr10Mg5W3Mo2O30", "space_group": "I4/m", "property": "Bader charges", "method": {"name": "r²SCAN, with Bader's analysis of the density", "program": "our DFT code", "known_error": "In our tests on over 100 crystals, our DFT code's and VASP's mean charges of an element differed by 0.01 e in the median, and by about 0.3 e at most, in perchlorates, where our DFT code's match a calculation with all the electrons."}, "notes": ["Sites are numbered by element in the order of the structure's list, and are given only where an element's atoms differ by 0.05 e or more.", "A Bader charge is not an oxidation state: in a salt it's usually smaller, and in an alloy it also counts how the atoms share the space.", "Our own script averages the atoms' charges, and gives any maximum of the density on a bond between two like atoms of a non-metal or metalloid to those atoms.", "The values leave out spin–orbit coupling.", "The remaining notes are on the crystal's structure and ground state.", "The gap in r²SCAN is typically 20 to 30% too narrow, by our tests."], "structure": {"cell": {"a": 5.566, "c": 39.827}, "sites": [["Sr", "4d", 0, 0.5, 0.25], ["Sr", "8g", 0, 0.5, 0.0501], ["Sr", "8g", 0, 0.5, 0.1504], ["Mg", "2a", 0, 0, 0], ["Mg", "4e", 0, 0, 0.2001], ["Mg", "4e", 0, 0, 0.3999], ["W", "2b", 0, 0, 0.5], ["W", "4e", 0, 0, 0.1001], ["Mo", "4e", 0, 0, 0.2999], ["O", "4e", 0, 0, 0.0519], ["O", "4e", 0, 0, 0.1484], ["O", "4e", 0, 0, 0.2518], ["O", "4e", 0, 0, 0.348], ["O", "4e", 0, 0, 0.4518], ["O", "8h", 0.2235, 0.2947, 0], ["O", "16i", 0.2049, 0.7232, 0.1001], ["O", "16i", 0.2061, 0.7247, 0.2999]], "relaxed_in": "r²SCAN", "starting_structure": "a calculated one from the Materials Project"}, "values": {"mean_charges_e": {"Sr": 1.64, "Mg": 1.76, "W": 3.13, "Mo": 2.87, "O": -1.34}, "charges_of_unlike_sites_e": {"O1": -1.37, "O2": -1.37, "O3": -1.32, "O4": -1.32, "O5": -1.37, "O6": -1.36, "O7": -1.36, "O8": -1.32}, "mean_basin_volumes_Å3": {"Sr": 15.8, "Mg": 4.4, "W": 8.3, "Mo": 8.2, "O": 13.2}}, "ground_state": {"method": "r²SCAN", "program": "our DFT code", "energy_above_hull_meV_per_atom": 0, "magnetic_order": "none"}, "notes_on_the_results": {"notes": ["The remaining notes are on the crystal's structure and ground state.", "The crystal's relaxation began in space group P-1 with 50 atoms in the primitive cell, and ended within 0.03 Å of the higher symmetry of space group I4/m."]}, "run_times": {"this_property": ["Our DFT code, r²SCAN single point with Bader charges (50 atoms, 72 k-points): 50 s on 16 vCPUs (AMD EPYC)."]}}